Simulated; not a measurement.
{"formula": "Cs2Hg3S4", "space_group": "Ibam", "property": "relaxed structure and ground state", "method": {"name": "PBE+D3", "program": "dft", "in_general": "The crystal is relaxed with density functional theory in a plane-wave PAW code, using PBE+D3, with spin. That is PBE, a GGA functional, with the D3(BJ) correction for dispersion forces. DFT starts from a learned potential's guess (PET-MAD or PET-OMat) where that lies near the starting structure, and from the starting structure too where the guess goes far. A few collinear magnetic orders are tried wherever a moment survives, and the relaxation keeps the starting symmetry unless such an order lowers it. All this is at 0 K, for perfectly ordered crystals, without zero-point energy, spin–orbit coupling or a Hubbard U."}, "structure": {"cell": {"a": 6.325, "b": 11.643, "c": 14.374}, "sites": [["Cs", "8j", 0.2406, 0.38, 0], ["Hg", "4a", 0, 0, 0.25], ["Hg", "8g", 0, 0.3414, 0.25], ["S", "16k", 0.2218, 0.1329, 0.1414]], "relaxed_in": "PBE+D3", "starting_structure": "a measured one from the Crystallography Open Database", "before_relaxation": {"space_group": "Ibam", "cell": {"a": 6.278, "b": 11.601, "c": 14.431}, "sites": [["Cs", "8j", 0.2418, 0.3788, 0], ["Hg", "4a", 0, 0, 0.25], ["Hg", "8g", 0, 0.3402, 0.25], ["S", "16k", 0.2205, 0.1316, 0.143]]}}, "values": {"volume_Å3_per_atom": 29.4, "density_g_per_cm3": 6.25, "formation_energy_eV_per_atom": -0.636, "band_gap_eV": 1.81, "least_direct_gap_eV": 1.83, "magnetic_order": "none"}, "measured": ["Measured at 293 K: a = 6.278 Å, b = 11.601 Å and c = 14.431 Å (Islam et al., Chemistry of Materials, 2014; COD 4002165). The relaxed volume is 0.7% larger. In the measured cell, the relaxed fractional coordinates put every atom within 0.03 Å of its measured place."], "notes_on_the_results": {"notes": ["Relaxed Cs₂Hg₃S₄: space group Ibam, 18 atoms in the primitive cell, 29.40 Å³ per atom, 6.25 g/cm³", "Neighbours: Cs has 8 S at 3.53 to 3.86 Å [CsS₈ cube]. Hg1 has 4 S at 2.61 Å [HgS₄ tetrahedron, angles 106 to 115°]. Hg2 has 4 S (2 at 2.37 and 2 at 3.21 Å, the nearest two 166° apart) [HgS₄, with angles of 82, 95, 96 and 166°]. S has 3 Hg (1 at 2.37, 1 at 2.61 and 1 at 3.21 Å, the nearest two 95° apart) and 4 Cs at 3.53 to 3.86 Å. The shortest Hg–Hg distance is 3.66 Å and Cs–Hg 3.93 Å.", "Formation energy: −0.636 eV per atom, from bcc Cs (space group Im-3m), bcc Hg (space group Im-3m; PBE+D3 puts this form 10 meV per atom lower than α-Hg) and orthorhombic S₈ (space group Fddd).", "Magnetism: no moments survive from a start with parallel spins.", "Band gap (PBE+D3): 1.81 eV, indirect, from a point near k = (0, 0.29, 0) to Γ. At their nearest, the two edges' k-points lie 0.16 Å⁻¹ apart. The least direct gap is 1.83 eV, at Γ. Here k is in the reciprocal axes of the conventional cell."]}, "run_times": {"this_calculation": ["PBE+D3 single point, 2 runs (18 atoms): 21 s (80 k-points) and 33 s (24 k-points, spin-polarised) on 4 vCPUs (AMD EPYC).", "PBE+D3 relaxation (18 atoms, 24 k-points, 6 steps): 27 s on 4 vCPUs (AMD EPYC).", "PBE+D3 single point with band energies (18 atoms, 24 k-points, bands at 59 k-points): 11 s on 16 vCPUs (AMD EPYC).", "PBE+D3 single point with band energies (18 atoms, 24 k-points, bands at 12 k-points): 17 s on 4 vCPUs (AMD EPYC).", "s-dftd3, D3 dispersion energies at several volumes (18 atoms): 1 s on 4 vCPUs (AMD EPYC).", "Together these used 9.5 vCPU-minutes."]}}